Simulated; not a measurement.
{"formula": "Sr3LaMg4", "space_group": "P4/mmm", "property": "Bader charges", "method": {"name": "r²SCAN, with Bader's analysis of the density", "program": "our DFT code", "known_error": "In our tests on over 100 crystals, our DFT code's and VASP's mean charges of an element differed by 0.01 e in the median, and by about 0.3 e at most, in perchlorates, where our DFT code's match a calculation with all the electrons."}, "notes": ["Sites are numbered by element in the order of the structure's list, and are given only where an element's atoms differ by 0.05 e or more.", "A Bader charge is not an oxidation state: in a salt it's usually smaller, and in an alloy it also counts how the atoms share the space.", "Our own script averages the atoms' charges, and gives any maximum of the density on a bond between two like atoms of a non-metal or metalloid to those atoms.", "Electrons between the atoms, as in an electride, count as an atom's unless the density has a maximum there."], "caution": "The crystal's structure or ground state is in some doubt; see the notes after the results.", "structure": {"cell": {"a": 4.142, "c": 16.576}, "sites": [["Sr", "1a", 0, 0, 0], ["Sr", "2g", 0, 0, 0.2565], ["La", "1b", 0, 0, 0.5], ["Mg", "2h", 0.5, 0.5, 0.1265], ["Mg", "2h", 0.5, 0.5, 0.3875]], "relaxed_in": "r²SCAN", "starting_structure": "a calculated one from the Alexandria database"}, "values": {"mean_charges_e": {"Sr": 1.13, "La": 0.65, "Mg": -1.01}, "charges_of_unlike_sites_e": {"Mg1": -1.14, "Mg2": -0.88}, "mean_basin_volumes_Å3": {"Sr": 25.5, "La": 34.8, "Mg": 43.3}}, "ground_state": {"method": "r²SCAN", "program": "our DFT code", "energy_above_hull_meV_per_atom": 39, "magnetic_order": "ferromagnetic", "kind_of_order_is_decided_in_this_method": false}, "notes_on_the_results": {"notes": ["The remaining notes are on the crystal's structure and ground state.", "The magnetic order is undecided, since the lowest states are too close to rank with confidence. DFT often gives a metal weak moments that the real one lacks, so this one's may not be real."]}, "run_times": {"this_property": ["Our DFT code, r²SCAN single point with Bader charges, 2 runs (8 atoms, 288 k-points, spin-polarised): 65 to 81 s each on 4 vCPUs (AMD EPYC)."]}}